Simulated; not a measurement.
{"formula": "La2GaAl2Si", "space_group": "P-6m2", "property": "orbital make-up of the electronic states", "method": {"name": "r²SCAN, with Löwdin's projections of the states", "program": "our DFT code", "known_error": "In our tests on 61 crystals, our DFT code and VASP agreed within 0.05 eV on a centre and 1 point on a share nine times in ten, but another choice of orbitals often changes a share by 10 to 60% of itself, and typically moves a centre by 0.1 eV, or by 0.3 for an early metal's d and 0.7 for a metal's p."}, "notes": ["Our DFT code projects the states on free atoms' orbitals, made orthogonal by Löwdin's method, and our own script averages over energy, so counts and shares are approximate.", "A shell's centre is the mean energy of the middle 80% of its filled states, over all its element's atoms, and its marks are the means around their 10% and 90% points. Its count includes its share of the bonds, so a formally empty shell has one too.", "Energies are from the Fermi level, and states are counted down to −12 eV, or −17 for La 5d, Ga 4s, Ga 4p, Al 3p and Si 3p. A shell may have gaps between its marks, so its centre is a mean and needn't be a level. Weight in a distant band can pull a mark far out, and the centre too.", "Densities of states are of both spins, and are converged to about 5%, except beside narrow peaks and in dips. Those at the Fermi level are averaged over about 0.1 eV, so beside a steep edge they take in its tail.", "The rest of the states lies in shells that aren't named, such as most elements' outer s, or in no orbital, as between the atoms. Most metals' empty p shells aren't projected on, so their neighbours' counts and shares take in part of that weight.", "The d shell of La is wide enough to take in part of the neighbours' states, so its weight in the filled states and at the Fermi level can be too high.", "The f shell of La is empty in the free atom, so its count is mixed in from other states, and its weight in the filled states and at the Fermi level depends much on the projection."], "structure": {"cell": {"a": 4.298, "c": 8.947}, "sites": [["La", "2g", 0, 0, 0.2517], ["Ga", "1c", "1/3", "2/3", 0], ["Al", "1e", "2/3", "1/3", 0], ["Al", "1f", "2/3", "1/3", 0.5], ["Si", "1d", "1/3", "2/3", 0.5]], "relaxed_in": "r²SCAN", "starting_structure": "a calculated one, made by putting other elements into a structure from the Materials Project or the Crystallography Open Database and relaxing it with the learned potential PET-OMat"}, "values": {"filled_shells": {"La 5d": {"electrons_per_atom": 2.2, "centre_eV": -1.7, "lower_mark_eV": -6.3, "upper_mark_eV": -0.2}, "La 4f": {"electrons_per_atom": 0.1, "centre_eV": -1.56, "lower_mark_eV": -4.8, "upper_mark_eV": -0.2}, "Ga 4s": {"electrons_per_atom": 1.0, "centre_eV": -6.7, "lower_mark_eV": -8.0, "upper_mark_eV": -3.5}, "Ga 4p": {"electrons_per_atom": 2.4, "centre_eV": -2.08, "lower_mark_eV": -5.6, "upper_mark_eV": -0.5}, "Al 3p": {"electrons_per_atom": 2.1, "centre_eV": -2.71, "lower_mark_eV": -8.2, "upper_mark_eV": -0.5}, "Si 3p": {"electrons_per_atom": 3.0, "centre_eV": -2.87, "lower_mark_eV": -5.7, "upper_mark_eV": -1.2}}, "states_at_the_fermi_level_per_eV_per_atom": 0.41, "mean_states_per_eV_per_atom_in_ranges_from_the_fermi_level": {"−1.5 to 0 eV": 0.67, "−0.3 to 0 eV": 0.51, "0 to 0.3 eV": 0.35, "0 to 1.5 eV": 0.44}, "shares_at_the_fermi_level_percent": {"La 5d": 61, "Al 3p": 14, "Si 3p": 7, "Ga 4p": 6, "La 4f": 5, "the rest": 6}, "states_at_the_fermi_level_per_eV_per_atom_of_its_element": {"La 5d": 0.76, "La 4f": 0.061, "Ga 4s": 0.002, "Ga 4p": 0.15, "Al 3p": 0.17, "Si 3p": 0.18}}, "ground_state": {"method": "r²SCAN", "program": "our DFT code", "energy_above_hull_meV_per_atom": 0, "magnetic_order": "none"}, "notes_on_the_results": {"notes": ["Within 1.5 eV of the Fermi level the density of states, per eV and atom and averaged over about 0.1 eV, is highest (1.11) at −0.60 eV. It stays above half of that from −1.28 to −0.23 eV. Within 1.5 eV of the Fermi level it is lowest (0.12) at +0.50 eV."]}, "run_times": {"this_property": ["Our DFT code, r²SCAN single point with density of states (6 atoms, 400 k-points, 2,592-point k-mesh for the density of states): 42 s on 4 vCPUs (AMD EPYC)."]}}